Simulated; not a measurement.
{"formula": "Ti2TaNb8", "space_group": "C2/m", "property": "optical response and colour of a metal", "method": {"name": "r²SCAN", "program": "dft", "known_error": "In our tests on 21 metals, its reflectance near 633 nm missed the measured one by 4 percentage points in the median, but by 19 to 28 in copper, TiN and AuAl₂, and in an earlier test by 38 in VN."}, "notes": ["The spectrum is that of independent particles, without local fields or spin–orbit coupling. The free electrons' damping isn't calculated, but taken as 0.1 eV. The transitions between bands are smeared by 0.1 eV, and their lifetimes, which would smooth peaks and dips, are left out.", "A reflectance is a flat surface's at normal incidence, and the colour is that of its mirror reflection in daylight. They and ε are means over polarisations. The film is free-standing and has that mean ε, and the sunlight is AM1.5G. The sphere is far smaller than the wavelength, and a value for a range is a mean over photon energy.", "The lowest plasmon is taken as the first energy at which ε₁ rises through zero with an ε₂ under 2, or under 5 if that zero is sharp. The strongest peak of energy loss can lie far higher. Over 8 eV ε₁ often grazes zero, so the plasmon can be many eV wide, and another zero could have counted. Its energy hasn't been tested against measurement."], "structure": {"cell": {"a": 13.585, "b": 4.735, "c": 7.066, "beta": 120.25}, "sites": [["Ti", "4i", 0.2691, 0, 0.3517], ["Ta", "2a", 0, 0, 0], ["Nb", "4i", 0.0944, 0, 0.463], ["Nb", "4i", 0.1802, 0, 0.8981], ["Nb", "4i", 0.3663, 0, 0.8238], ["Nb", "4i", 0.4603, 0, 0.2802]], "relaxed_in": "r²SCAN", "starting_structure": "a calculated one from the Alexandria database"}, "values": {"unscreened_plasma_energy_of_free_electrons_eV": 4.58, "least_unscreened_plasma_energy_over_polarisations_eV": 4.48, "polarisation_of_plasmon_and_onset": "none, as they are those of the mean ε", "lowest_plasmon_eV": 10.87, "interband_onset_eV": null, "reflectance_percent": {"450 nm": 52, "550 nm": 52, "633 nm": 58, "650 nm": 61}, "permittivity_at_633_nm": {"ε1": -5.7, "ε2": 15}, "interband_ε2": {"0.5 eV": 176, "0.75 eV": 66, "1 eV": 34, "1.25 eV": 24, "1.5 eV": 19, "2 eV": 14, "3 eV": 18, "5 eV": 17}, "plasmonic_quality_−ε1/ε2_at_633_nm": 0.39, "colour_CIELAB": {"L*": 78, "a*": 3, "b*": 1, "C*": 3}, "sunlight_absorbed_by_an_opaque_piece_percent": 31, "daylight_through_a_10_nm_film_percent": 26, "width_of_hyperbolic_range_eV": 0.0, "absorption_of_a_small_sphere_in_water_um2_per_um3": {"400 to 700 nm": 15, "700 to 1350 nm": 3.5}, "mean_interband_ε2_from_800_to_2500_nm": 51}, "ground_state": {"method": "r²SCAN", "program": "dft", "energy_above_hull_meV_per_atom": 29, "magnetic_order": "none"}, "notes_on_the_results": {"notes": ["The free electrons' plasma energy is 4.58 eV (4.6 along b, 4.6 at 8° from a and 4.5 nearly perpendicular to the ab plane). The mean ε₁ first rises through zero at 2.40 eV, but with an ε₂ of 18 that is too damped to count as a plasmon. The lowest zero that is sharp, or has little loss, is the plasmon at 10.87 eV.", "Up to 8 eV, the mean ε₂ of the transitions between bands has local peaks of 18 at 2.8 eV and 21 at 4.6 eV. It is already over 1 at 0.3 eV, the lowest energy that is looked at, so no onset is given. A clear window, in which it stays under 1 just above the plasmon, is looked for only where the plasmon lies under 5 eV.", "At 633 nm, depending on the polarisation, the reflectance runs from 56 to 60%, a contrast of 4 points.", "The absorption of a small sphere of it in water has no strong, clear peak between 0.5 and 5 eV. The sphere's plasmon needs ε₁ near −3.5 and a small ε₂.", "From 2.18 eV to 2.86 eV, ε₁ is negative for one polarisation and positive for another, and that is the widest of several such stretches. But to count as hyperbolic it has to be larger in size than ε₂ in both, and no such range is 0.05 eV wide. Within that stretch it comes nearest at 2.32 eV, where ε is −0.81 + 16i nearly perpendicular to the bc plane and 0.86 + 20i at 8° from c."]}, "run_times": {"this_property": ["r²SCAN single point with independent-particle optics (11 atoms, 288 k-points, 144-point k-mesh for the optics, 186 bands, k·p interpolation between the k-points): 51 s on 16 vCPUs (AMD EPYC)."]}}